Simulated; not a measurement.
{"formula": "Sr3CaMg8", "space_group": "R3m", "property": "optical response and colour of a metal", "method": {"name": "r²SCAN", "program": "dft", "known_error": "In our tests on 21 metals, its reflectance near 633 nm missed the measured one by 4 percentage points in the median, but by 19 to 28 in copper, TiN and AuAl₂, and in an earlier test by 38 in VN."}, "notes": ["The spectrum is that of independent particles, without local fields or spin–orbit coupling. The free electrons' damping isn't calculated, but taken as 0.1 eV. The transitions between bands are smeared by 0.1 eV, and their lifetimes, which would smooth peaks and dips, are left out.", "A reflectance is a flat surface's at normal incidence, and the colour is that of its mirror reflection in daylight. They and ε are means over polarisations. The film is free-standing and has that mean ε, and the sunlight is AM1.5G. The sphere is far smaller than the wavelength, and a value for a range is a mean over photon energy. The dip is the lowest clear local minimum from 390 to 750 nm, and its place is only rough.", "The lowest plasmon is taken as the first energy at which ε₁ rises through zero with an ε₂ under 2, or under 5 if that zero is sharp. The strongest peak of energy loss can lie far higher. Over 8 eV ε₁ often grazes zero, so the plasmon can be many eV wide, and another zero could have counted. Its energy hasn't been tested against measurement."], "structure": {"cell": {"a": 6.383, "c": 31.292}, "sites": [["Sr", "3a", 0, 0, 0], ["Sr", "3a", 0, 0, 0.1256], ["Sr", "3a", 0, 0, 0.502], ["Ca", "3a", 0, 0, 0.6262], ["Mg", "3a", 0, 0, 0.3132], ["Mg", "3a", 0, 0, 0.8135], ["Mg", "9b", 0.1664, 0.8336, 0.8977], ["Mg", "9b", 0.1674, 0.8326, 0.3958]], "relaxed_in": "r²SCAN", "starting_structure": "a calculated one from the Alexandria database"}, "values": {"unscreened_plasma_energy_of_free_electrons_eV": 4.24, "polarisation_of_plasmon_and_onset": "none, as they are those of the mean ε", "lowest_plasmon_eV": 9.62, "interband_onset_eV": null, "reflectance_percent": {"450 nm": 50, "550 nm": 78, "633 nm": 82, "650 nm": 82}, "permittivity_at_633_nm": {"ε1": -13, "ε2": 5.7}, "dip_in_reflectance": {"wavelength_nm": 440, "reflectance_percent": 49}, "interband_ε2": {"0.5 eV": 56, "0.75 eV": 53, "1 eV": 42, "1.25 eV": 22, "1.5 eV": 12, "2 eV": 5.1, "3 eV": 7.0, "5 eV": 2.0}, "plasmonic_quality_−ε1/ε2_at_633_nm": 2.4, "colour_CIELAB": {"L*": 90, "a*": -2, "b*": 21, "C*": 21}, "sunlight_absorbed_by_an_opaque_piece_percent": 23, "daylight_through_a_10_nm_film_percent": 53, "width_of_hyperbolic_range_eV": 0.0, "absorption_of_a_small_sphere_in_water_um2_per_um3": {"400 to 700 nm": 35, "700 to 1350 nm": 2.8}, "mean_interband_ε2_from_800_to_2500_nm": 36}, "ground_state": {"method": "r²SCAN", "program": "dft", "energy_above_hull_meV_per_atom": 7, "magnetic_order": "none"}, "notes_on_the_results": {"notes": ["The free electrons' plasma energy is 4.24 eV (4.2 across c and 4.3 along c). With the transitions between bands, the lowest plasmon lies at 9.62 eV, where the mean ε₁ rises through zero and ε₂, with the free electrons' part, is 0.19.", "Up to 8 eV, the mean ε₂ of the transitions between bands has a local peak of 7.0 at 3.0 eV. It is already over 1 at 0.3 eV, the lowest energy that is looked at, so no onset is given. A clear window, in which it stays under 1 just above the plasmon, is looked for only where the plasmon lies under 5 eV.", "Between 0.5 and 5 eV, a small sphere of it in water absorbs with its most prominent peak at 3.93 eV, where its cross-section for each volume is 179 μm² per μm³ and ε is −3.3 + 2.3i. By 5 eV that cross-section has risen further, to 219. The sphere's plasmon needs ε₁ near −3.5 and a small ε₂."]}, "run_times": {"this_property": ["r²SCAN single point with independent-particle optics (12 atoms, 196 k-points, 184 bands, k·p interpolation between the k-points): 3.0 min on 4 vCPUs (AMD EPYC)."]}}